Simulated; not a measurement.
{"formula": "Hf3AsP2", "space_group": "P6_3/mmc", "property": "electric field gradients and quadrupole couplings", "method": {"name": "r²SCAN", "program": "dft", "known_error": "In our tests on 74 crystals, 83 quadrupole couplings of various elements lay typically 10% from the measured ones, and within 25% four times in five, though small ones can be far off."}, "notes": ["The gradients are for atoms at rest. Vzz is the tensor's principal value of largest size. A coupling is the size of eQVzz/h, for the isotope's tabulated quadrupole moment Q (Stone, IAEA, INDC(NDS)-0833, 2021). A site's number counts its element's sites in the structure's order.", "Spin–orbit coupling is left out, which can move the gradients at and beside Hf. In our tests it moved some heavy elements' by next to nothing, and Bi's in Bi₂Se₃ by over half."], "caution": "Some of these results are doubtful; see the notes after them.", "values": {"sites": {"Hf1": {"Vzz_1e21_V_per_m2": null}, "Hf2": {"Vzz_1e21_V_per_m2": -6.9, "asymmetry": 0.0, "isotope": "177Hf", "quadrupole_coupling_size_MHz": 563, "highest_NQR_line_MHz": 121}, "As": {"Vzz_1e21_V_per_m2": -0.33, "asymmetry": 0.0, "Vzz_axis": "along c", "isotope": "75As", "quadrupole_coupling_size_MHz": 2.5, "highest_NQR_line_MHz": 1.25}, "P": {"Vzz_1e21_V_per_m2": 0.42, "asymmetry": 0.0}}}, "structure": {"cell": {"a": 3.728, "c": 18.386}, "sites": [["Hf", "2a", 0, 0, 0], ["Hf", "4f", "1/3", "2/3", 0.1575], ["As", "2b", 0, 0, 0.25], ["P", "4f", "1/3", "2/3", 0.5807]], "relaxed_in": "r²SCAN", "starting_structure": "a calculated one from the Alexandria database"}, "ground_state": {"method": "r²SCAN", "program": "dft", "energy_above_hull_meV_per_atom": 53, "magnetic_order": "none"}, "notes_on_the_results": {"notes": ["In 10²¹ V/m², Vzz comes out as −0.5 (asymmetry 0.00) at Hf1. That isn't given as a value, since it changes much with the k-points.", "At As, a coarser mesh of k-points changes the gradient by 23%.", "By Löwdin's projections, As's p orbital along the axis of Vzz holds 1.31 electrons, and the two across it 1.28 each on average. These counts move charge from anions to cations, so they compare only between sites with like neighbours, and to about 0.03 electron. In our tests an imbalance of under 0.2 electron followed the gradient poorly.", "At Hf2 and P, a coarser mesh of k-points may change the gradient by up to a quarter, or by 0.04 × 10²¹ V/m² where it is small."]}, "run_times": {"this_property": ["r²SCAN single point with electric field gradients (12 atoms, 1,156 k-points): 21 s on 16 vCPUs (Intel Xeon).", "r²SCAN single point with electric field gradients (12 atoms, 507 k-points): 44 s on 4 vCPUs (Intel Xeon).", "r²SCAN single point (12 atoms, 507 k-points): 58 s on 4 vCPUs (Intel Xeon).", "Together these used 12 vCPU-minutes."]}}